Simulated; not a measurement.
{"material": "amorphous SiO₂/largely crystalline HfO₂ with an oxide layer of 75% B and 25% Li", "family": "dipole layers between amorphous silica and largely crystalline hafnia", "design": {"dopant": "Li", "codopant": "B", "share": 75}, "added_cations_1e14_per_cm2": {"B": 5.44, "Li": 1.81}, "method": "Learned potentials made this structure. NEP89 quenched the two films, and PET-MAD relaxed them, and then, with every mass set to 25 u, melted the middle of the stack at 5000 K, held it at 3200 K for 4.5 ps, cooled it to 1400 K in 9 ps and then to 100 K, and relaxed it. r²SCAN at 500 eV (PAW, Γ point, dipole correction) then relaxed it for up to 12 steps, towards 0.12 eV/Å. Atoms tagged 0 stayed where the potentials put them, and those tagged 2 moved as one body. The undoped stacks' and crystalline oxides' values were calculated beforehand in the DFT code, with the same PAW files. A threshold shift is the vacuum step of a blank, which is the same stack with a layer of HfO₂, less this stack's.", "check_against_measurements": "This method missed its check: for six elements, differences between mean shifts were 0.32 V off, where 0.25 was allowed and predicting no change gives 0.44. That supports a large change's direction, and not its size. The other quantities are unchecked. No measured shift was compared for B. No measured shift was compared for Li.", "limits": "There is no silicon channel, gate metal or fixed charge, and the layer was put at the interface by hand. The potentials have no explicit long-range electrostatics. PET-MAD's energies favour large dipoles more than r²SCAN's do, so it probably exaggerates differences between layers. The slab's free faces can set its gap. The melt's height is fixed by an assumed volume for each oxide, which the added thickness mostly repeats.", "note": "This is one small glass. Its step scatters from glass to glass by 0.6 to 1.2 V, depending on the layer, so only the mean of many is a prediction. A state's shares are as the DFT code divides it among the atoms, and another division would give other shares.", "zero_of_the_shifts": "The blank only adds HfO₂ to HfO₂, which should shift nothing, yet its vacuum step lies 0.26 ± 0.05 V from that of the stack with no layer, for an unknown cause. So the zero of these shifts is unsure by about that much, and those from the blank were mostly more negative than the measured ones.", "threshold_shift_of_all_cells_V": {"mean": -0.619, "standard_error": 0.096, "cells": 128, "mean_from_the_stack_with_no_layer": -0.355}, "r2SCAN": {"vacuum_step_hafnia_less_silica_eV": 0.313, "slab_gap_eV": 3.582, "highest_filled_state_shares": {"O": 0.95, "Si": 0.0, "Hf": 0.05, "B": 0.0, "Li": 0.0}, "lowest_empty_state_shares": {"O": 0.6, "Si": 0.39, "Hf": 0.0, "B": 0.01, "Li": 0.01}, "threshold_shift_V": -1.579, "largest_force_left_eV_per_angstrom": 0.094, "dopants": {"B": {"effective_coordination_number": 2.77, "oxygen_bond_angstrom": 1.348, "share_of_its_oxygens_on_Si": 0.41, "share_of_its_oxygens_on_Hf": 0.53}, "Li": {"effective_coordination_number": 2.81, "oxygen_bond_angstrom": 1.939, "share_of_its_oxygens_on_Si": 0.33, "share_of_its_oxygens_on_Hf": 0.5}}, "Si_O_Si_bridges": 41, "oxygens_on_one_Si": 14, "O_O_bonds": 0}, "structure_from_the_learned_potentials": {"cell_angstrom": [10.5, 10.5, 28.0], "elements": "O O Si O O O O O O Si Si O Si Si Si O O O Si O O O Si O O O Si Si O O Si O O O Si O Si O O Si O O O O O Si O Si O Si Si O O Si Si Si O O O O O Si O O O O Si Si O O O O Hf O O Hf Hf O O Hf O O O Hf O O O O O O O O O Hf O O O Hf Hf O O Hf O Hf O O Hf O Hf O Hf O O O Hf O Hf Hf O O O O O Hf Hf O Hf Hf Hf Hf O O O O O O Hf O O O O Hf O O O B B O O O B B Li O O B O B O Li O O", "tags": "011110111000001011111011111000010110111000100010011000110110111011010101211221211111222112112222112221111222212121111222221121121111112211222222111111111111111111", "positions_angstrom": [[4.499, 5.243, 7.895], [2.037, 2.665, 9.469], [6.703, 2.411, 13.477], [9.348, 0.693, 16.064], [3.955, 9.305, 12.123], [5.368, 9.921, 7.725], [6.053, 1.74, 12.151], [10.486, 1.827, 11.949], [8.345, 4.746, 10.796], [0.792, 3.009, 8.546], [7.914, 2.068, 6.271], [8.447, 5.785, 8.404], [2.76, 0.124, 5.531], [0.438, 2.083, 5.761], [7.744, 5.918, 9.866], [2.792, 8.955, 5.117], [7.444, 3.769, 13.1], [7.994, 7.357, 10.61], [8.526, 4.727, 12.409], [9.01, 8.684, 12.807], [0.062, 0.156, 9.937], [0.823, 3.657, 5.376], [4.941, 8.5, 13.177], [6.214, 1.648, 9.524], [6.443, 8.214, 12.633], [8.302, 0.982, 10.859], [3.209, 2.59, 10.57], [3.788, 9.513, 7.918], [1.086, 4.467, 7.827], [6.609, 2.054, 5.266], [2.963, 7.455, 5.948], [6.153, 5.666, 9.774], [4.731, 3.863, 5.641], [5.574, 2.525, 14.657], [4.67, 5.097, 9.549], [4.02, 1.155, 5.112], [3.789, 5.725, 12.408], [9.995, 4.064, 12.613], [5.946, 10.046, 10.726], [8.201, 5.135, 6.948], [9.337, 1.757, 5.518], [6.716, 5.608, 6.378], [10.268, 2.34, 14.227], [8.079, 3.522, 6.975], [2.84, 0.066, 7.15], [6.01, 0.874, 8.141], [4.367, 3.585, 9.992], [5.057, 2.26, 5.799], [9.622, 5.495, 6.177], [9.795, 1.493, 10.547], [6.698, 0.983, 10.887], [3.342, 8.028, 7.425], [1.396, 0.926, 5.071], [5.08, 5.308, 6.366], [4.306, 10.082, 10.788], [9.985, 8.294, 14.084], [7.493, 1.018, 7.462], [3.749, 1.061, 10.586], [4.228, 7.062, 13.199], [1.676, 6.366, 5.965], [3.74, 5.987, 10.684], [7.895, 7.654, 12.232], [9.965, 2.686, 9.462], [4.261, 6.503, 5.568], [3.62, 9.276, 9.529], [8.222, 6.217, 12.932], [0.707, 5.04, 6.314], [8.932, 1.832, 15.002], [0.707, 1.94, 7.343], [2.636, 2.919, 12.009], [5.08, 1.998, 7.412], [7.825, 1.314, 13.935], [9.11, 4.725, 21.39], [5.499, 10.169, 19.287], [4.963, 9.361, 14.522], [3.858, 2.138, 22.496], [7.358, 2.139, 22.498], [0.363, 2.609, 17.484], [5.607, 6.088, 22.871], [2.383, 8.755, 17.396], [2.136, 10.167, 19.202], [5.7, 2.209, 18.841], [1.8, 7.467, 18.852], [0.092, 6.318, 18.772], [0.354, 8.862, 21.114], [9.111, 3.283, 22.92], [3.858, 8.861, 21.111], [3.223, 1.388, 14.294], [0.694, 10.168, 17.039], [3.862, 6.139, 20.912], [8.833, 5.988, 17.049], [2.398, 5.311, 13.153], [7.352, 8.86, 21.113], [9.103, 9.974, 21.398], [7.356, 6.141, 20.912], [9.104, 0.839, 22.87], [2.118, 4.888, 19.27], [1.34, 5.916, 14.88], [5.606, 9.977, 21.4], [7.363, 3.611, 21.104], [2.107, 3.28, 22.914], [0.653, 0.978, 18.746], [6.252, 4.726, 17.003], [3.376, 3.297, 13.815], [5.38, 5.297, 19.172], [0.359, 6.142, 20.911], [5.611, 4.727, 21.389], [5.607, 0.842, 22.877], [0.355, 7.384, 22.5], [9.619, 8.034, 18.658], [3.857, 7.385, 22.5], [6.274, 0.716, 16.719], [9.102, 8.529, 22.925], [4.102, 2.418, 16.916], [9.316, 3.965, 17.362], [4.165, 7.94, 17.897], [6.274, 2.751, 16.874], [0.357, 2.138, 22.494], [2.106, 6.085, 22.867], [3.861, 3.609, 21.102], [2.106, 0.839, 22.867], [0.354, 0.89, 20.911], [9.388, 4.727, 19.234], [7.215, 0.698, 18.738], [7.353, 7.385, 22.502], [8.195, 3.069, 15.763], [2.27, 3.719, 17.459], [2.106, 9.972, 21.395], [4.561, 0.593, 15.441], [3.552, 6.393, 18.95], [3.564, 10.392, 17.005], [9.254, 10.36, 19.176], [2.328, 2.19, 18.886], [2.287, 4.036, 15.368], [3.864, 0.89, 20.913], [2.106, 8.528, 22.923], [4.024, 1.08, 18.687], [8.058, 2.465, 18.131], [7.354, 0.891, 20.914], [0.359, 3.61, 21.1], [5.604, 8.532, 22.929], [2.11, 4.724, 21.389], [9.107, 6.087, 22.869], [5.609, 3.285, 22.915], [3.924, 5.125, 17.372], [10.389, 10.307, 15.929], [10.278, 2.763, 12.926], [0.771, 5.161, 17.196], [7.628, 9.257, 17.982], [9.087, 7.625, 15.302], [0.452, 9.435, 9.868], [8.832, 9.089, 18.525], [5.829, 8.738, 17.93], [0.892, 8.295, 9.736], [4.734, 4.487, 12.81], [5.262, 5.018, 17.845], [0.089, 9.657, 14.758], [9.213, 6.338, 15.79], [0.645, 7.328, 13.597], [2.595, 7.524, 9.901], [9.896, 5.373, 15.074], [1.946, 7.43, 16.015]]}, "structure_after_r2SCAN": {"cell_angstrom": [10.5, 10.5, 28.0], "elements": "O O Si O O O O O O Si Si O Si Si Si O O O Si O O O Si O O O Si Si O O Si O O O Si O Si O O Si O O O O O Si O Si O Si Si O O Si Si Si O O O O O Si O O O O Si Si O O O O Hf O O Hf Hf O O Hf O O O Hf O O O O O O O O O Hf O O O Hf Hf O O Hf O Hf O O Hf O Hf O Hf O O O Hf O Hf Hf O O O O O Hf Hf O Hf Hf Hf Hf O O O O O O Hf O O O O Hf O O O B B O O O B B Li O O B O B O Li O O", "tags": "011110111000001011111011111000010110111000100010011000110110111011010101211221211111222112112222112221111222212121111222221121121111112211222222111111111111111111", "positions_angstrom": [[4.499, 5.243, 7.895], [2.003, 2.621, 9.508], [6.993, 2.298, 13.452], [9.738, 0.621, 15.972], [4.112, 9.181, 12.096], [5.368, 9.921, 7.725], [6.246, 1.613, 12.179], [10.554, 1.796, 11.846], [8.509, 4.711, 10.77], [0.792, 3.009, 8.546], [7.914, 2.068, 6.271], [8.447, 5.785, 8.404], [2.76, 0.124, 5.531], [0.438, 2.083, 5.761], [7.808, 5.856, 9.886], [2.792, 8.955, 5.117], [7.709, 3.646, 13.021], [8.075, 7.296, 10.606], [8.742, 4.679, 12.374], [9.298, 8.557, 12.77], [0.157, 0.133, 9.846], [0.823, 3.657, 5.376], [5.185, 8.45, 13.143], [6.235, 1.646, 9.528], [6.71, 8.301, 12.608], [8.377, 0.861, 10.747], [3.213, 2.557, 10.582], [3.788, 9.513, 7.918], [1.086, 4.467, 7.827], [6.609, 2.054, 5.266], [2.963, 7.455, 5.948], [6.238, 5.512, 9.779], [4.731, 3.863, 5.641], [5.894, 2.465, 14.638], [4.719, 5.052, 9.541], [4.02, 1.155, 5.112], [4.06, 5.643, 12.411], [10.232, 4.061, 12.556], [5.996, 10.0, 10.634], [8.201, 5.135, 6.948], [9.337, 1.757, 5.518], [6.716, 5.608, 6.378], [10.571, 2.296, 14.123], [8.079, 3.522, 6.975], [2.84, 0.066, 7.15], [6.01, 0.874, 8.141], [4.339, 3.544, 9.936], [5.057, 2.26, 5.799], [9.622, 5.495, 6.177], [9.846, 1.442, 10.469], [6.779, 0.912, 10.84], [3.342, 8.028, 7.425], [1.396, 0.926, 5.071], [5.08, 5.308, 6.366], [4.364, 10.049, 10.784], [10.259, 8.161, 14.061], [7.493, 1.018, 7.462], [3.792, 1.032, 10.626], [4.617, 6.954, 13.157], [1.676, 6.366, 5.965], [3.877, 5.957, 10.71], [8.104, 7.603, 12.229], [9.94, 2.662, 9.406], [4.261, 6.503, 5.568], [3.622, 9.283, 9.531], [8.369, 6.148, 12.922], [0.707, 5.04, 6.314], [9.266, 1.747, 14.928], [0.707, 1.94, 7.343], [2.708, 2.888, 12.045], [5.08, 1.998, 7.412], [8.138, 1.216, 13.878], [9.557, 4.653, 21.322], [5.935, 10.091, 19.207], [5.194, 9.295, 14.489], [4.305, 2.067, 22.427], [7.805, 2.068, 22.429], [0.778, 2.558, 17.44], [6.054, 6.016, 22.802], [2.786, 8.681, 17.342], [2.546, 10.09, 19.134], [6.119, 2.132, 18.786], [2.218, 7.382, 18.771], [0.491, 6.265, 18.714], [0.801, 8.79, 21.046], [9.558, 3.211, 22.851], [4.305, 8.789, 21.043], [3.576, 1.294, 14.223], [1.099, 10.108, 16.946], [4.309, 6.068, 20.843], [9.23, 5.97, 17.133], [2.705, 5.272, 13.206], [7.799, 8.788, 21.044], [9.55, 9.902, 21.329], [7.803, 6.069, 20.843], [9.55, 0.768, 22.801], [2.563, 4.817, 19.202], [1.639, 5.81, 14.943], [6.053, 9.906, 21.332], [7.809, 3.539, 21.035], [2.554, 3.209, 22.845], [1.075, 0.912, 18.691], [6.652, 4.674, 16.862], [3.658, 3.197, 13.789], [5.826, 5.244, 19.055], [0.805, 6.07, 20.842], [6.058, 4.656, 21.32], [6.054, 0.771, 22.808], [0.802, 7.312, 22.432], [10.08, 8.019, 18.61], [4.303, 7.314, 22.432], [6.653, 0.666, 16.628], [9.549, 8.457, 22.856], [4.476, 2.366, 16.896], [9.725, 3.899, 17.281], [4.572, 7.881, 17.818], [6.658, 2.694, 16.834], [0.803, 2.066, 22.426], [2.553, 6.014, 22.798], [4.307, 3.538, 21.033], [2.553, 0.767, 22.799], [0.801, 0.819, 20.842], [9.857, 4.614, 19.167], [7.642, 0.636, 18.677], [7.8, 7.313, 22.433], [8.546, 2.978, 15.694], [2.699, 3.633, 17.442], [2.553, 9.901, 21.327], [4.915, 0.537, 15.418], [3.98, 6.328, 18.885], [3.945, 10.343, 16.974], [9.686, 10.323, 19.105], [2.736, 2.11, 18.857], [2.622, 3.92, 15.348], [4.311, 0.819, 20.844], [2.553, 8.456, 22.854], [4.44, 1.003, 18.662], [8.463, 2.401, 18.047], [7.8, 0.819, 20.845], [0.805, 3.539, 21.031], [6.05, 8.46, 22.861], [2.557, 4.653, 21.32], [9.554, 6.016, 22.8], [6.056, 3.213, 22.846], [4.334, 5.084, 17.281], [10.767, 10.217, 15.855], [10.494, 2.744, 12.834], [1.202, 5.134, 17.122], [8.079, 9.21, 17.888], [9.353, 7.515, 15.28], [0.537, 9.415, 9.997], [9.277, 9.057, 18.448], [6.28, 8.646, 17.872], [0.983, 8.272, 10.042], [4.984, 4.36, 12.692], [5.682, 4.989, 17.726], [0.408, 9.514, 14.702], [9.512, 6.261, 15.835], [0.875, 7.135, 13.595], [2.679, 7.536, 10.312], [10.152, 5.234, 15.153], [2.305, 7.384, 15.94]]}, "run_times": ["melt and quench of 2 cells with the learned potential PET-MAD, 64 runs (162 atoms): 2,270 to 5,914 s each on 4 vCPUs (AMD EPYC, Intel Xeon).", "r²SCAN relaxation, 128 runs (162 atoms): 100 to 643 s each on 16 vCPUs (AMD EPYC, Intel Xeon).", "HSE06 single point, 4 runs (162 atoms): 391 to 588 s each on 16 vCPUs (AMD EPYC)."]}